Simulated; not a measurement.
{"formula": "Sr2La2CoW2O12", "space_group": "R-3m", "property": "vacancy", "of": {"defect": "W vacancy", "charge": 0}, "method": {"name": "r²SCAN+U (U = 2.3 eV on Co and 3 eV on W) supercell, relaxed in a fixed cell", "program": "dft", "known_error": ""}, "notes": ["Those differ slightly, which adds to the error of any difference between the runs, and can by itself fail a check.", "Only the neutral defect was calculated, though in a crystal with a gap a charged one may cost less.", "The values leave out spin–orbit coupling.", "The remaining notes are on the crystal's structure and ground state.", "In our tests on oxides, the gap in r²SCAN with a U missed measured ones by 0.5 eV on average, and was about as often too wide as too narrow.", "r²SCAN+U can choose the wrong magnetic order, or give one to a crystal that really has none."], "caution": "The crystal's structure or ground state is in some doubt; see the notes after the results.", "values": {"formation_energy_with_its_atom_put_in_its_element_eV": null, "element_as": null, "change_of_net_moment_muB": null}, "structure": {"cell": {"a": 5.587, "c": 26.792}, "sites": [["Sr", "6c", 0, 0, 0.1356], ["La", "6c", 0, 0, 0.2923], ["Co", "3a", 0, 0, 0], ["W", "6c", 0, 0, 0.4222], ["O", "18h", 0.1558, 0.8442, 0.6261], ["O", "18h", 0.165, 0.835, 0.212]], "relaxed_in": "r²SCAN+U (U = 2.3 eV on Co and 3 eV on W)", "starting_structure": "a calculated one from the Open Quantum Materials Database"}, "ground_state": {"method": "r²SCAN+U", "program": "dft", "energy_above_hull_meV_per_atom": 37, "magnetic_order": "ferromagnetic", "kind_of_order_is_decided_in_this_method": false}, "notes_on_the_results": {"notes": ["Its energy isn't settled. Of the 34 atoms over 5.4 Å away, it moves 1 by more than the 0.5 Å that is allowed. The largest such move is O's 0.52 Å, so the supercell may be too small for it, or the crystal unstable. The crystal itself has a lower form, into which the defect lets it relax. With the atom put back, the supercell of 76 atoms relaxes to 38 meV per atom under the crystal, or 2.88 eV in all. There O has moved furthest, by 0.37 Å, and to within 0.1 Å the space group is R-3. In a supercell of 76 atoms that repeats every 11.0 Å, the calculation gave 12.97 eV for the vacancy, against W's fitted energy. The vacancy is set against the supercell relaxed without it, which lies 2.88 eV under the undistorted crystal. The cell's net moment changed by −2.00 μB. A lone vacancy's energy in this crystal may be very different, so nothing here counts as a value. A learned potential (PET-OMat) finds the crystal itself ready to distort, as DFT does, so DFT started from the undistorted crystal. There was no general search for other minima, and one may be lower. Eight further starting structures for DFT had a new bond or two between the vacancy's anions, or one anion moved into the empty site. One of the second kind gave the lowest form. Its lead over the other forms may include the crystal's own gain.", "The remaining notes are on the crystal's structure and ground state.", "The magnetic order is undecided, since the lowest states are too close to rank with confidence."]}, "run_times": {"this_property": ["The learned potential PET-OMat, relaxations of a supercell with a vacancy (75 atoms, 1 defect position): 96 s on 16 vCPUs (AMD EPYC).", "r²SCAN+U relaxation in a fixed cell, with its SCF unconverged (75 atoms, 9 k-points, spin-polarised): 10 min on 16 vCPUs (Intel Xeon).", "r²SCAN+U relaxation in a fixed cell (75 atoms, 9 k-points, spin-polarised, 12 steps): 66 min on 16 vCPUs (Intel Xeon).", "r²SCAN+U single point, 3 runs (75 atoms, 9 k-points, spin-polarised): 3.9 to 8.8 min each on 16 vCPUs (Intel Xeon), summing to 17 min.", "r²SCAN+U relaxation in a fixed cell, 10 runs (9 k-points, spin-polarised): from 3.2 min (76 atoms, 6 steps) to 14 min (75 atoms, 18 steps) on 16 vCPUs, summing to 70 min.", "r²SCAN+U single point (19 atoms, 64 k-points, spin-polarised): 47 s on 4 vCPUs (AMD EPYC 7R43).", "r²SCAN+U single point, 2 runs (16 k-points, spin-polarised): 2.4 min (76 atoms) and 3.2 min (75 atoms) on 16 vCPUs (Intel Xeon).", "r²SCAN+U single point (19 atoms, 36 k-points, spin-polarised): 11 s on 4 vCPUs (AMD EPYC).", "Together these used 45 vCPU-hours.", "Its runs, timed or not, include those on the perfect crystal, but not any shared ones behind its element's energy."]}}